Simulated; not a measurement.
{"formula": "MgCrVS4", "space_group": "Imma", "property": "orbital make-up of the electronic states", "method": {"name": "r²SCAN, with Löwdin's projections of the states", "program": "our DFT code", "known_error": "In our tests on 61 crystals, our DFT code and VASP agreed within 0.05 eV on a centre and 1 point on a share nine times in ten, but another choice of orbitals often changes a share by 10 to 60% of itself, and typically moves a centre by 0.1 eV, or by 0.3 for an early metal's d and 0.7 for a metal's p."}, "notes": ["Our DFT code projects the states on free atoms' orbitals, made orthogonal by Löwdin's method, and our own script averages over energy, so counts and shares are approximate.", "A shell's centre is the mean energy of the middle 80% of its filled states, over all its element's atoms, and its marks are the means around their 10% and 90% points. Its count includes its share of the bonds, so a formally empty shell has one too.", "Energies are from the valence-band top, and states are counted down to −17 eV. A shell may have gaps between its marks, so its centre is a mean and needn't be a level. Weight in a distant band can pull a mark far out, and the centre too.", "The shares of the highest filled and the lowest empty state are means over any states that are degenerate with them. Those within 0.3 eV can differ, since a flatter band nearby can outweigh that state.", "The rest of the states lies in shells that aren't named, such as most elements' outer s, or in no orbital, as between the atoms. Most metals' empty p shells aren't projected on, so their neighbours' counts and shares take in part of that weight.", "The remaining notes are on the crystal's structure and ground state.", "r²SCAN can choose the wrong magnetic order, or give one to a crystal that really has none."], "caution": "The crystal's structure or ground state is in some doubt; see the notes after the results.", "values": {"filled_shells": {"Cr 3d": {"electrons_per_atom": 4.6, "centre_eV": -2.42, "lower_mark_eV": -5.5, "upper_mark_eV": -1.1}, "V 3d": {"electrons_per_atom": 3.5, "centre_eV": -1.94, "lower_mark_eV": -5.4, "upper_mark_eV": -0.3}, "S 3p": {"electrons_per_atom": 4.9, "centre_eV": -3.22, "lower_mark_eV": -5.0, "upper_mark_eV": -1.4}}, "shares_within_0.3_eV_of_the_valence_band_top_percent": {"V 3d": 71, "S 3p": 24, "Cr 3d": 3, "the rest": 3}, "shares_within_0.3_eV_of_the_conduction_band_bottom_percent": {"V 3d": 72, "S 3p": 22, "Cr 3d": 2, "the rest": 3}, "shares_of_the_highest_filled_state_percent": {"V 3d": 68, "S 3p": 26, "Cr 3d": 3, "the rest": 2}, "shares_of_the_lowest_empty_state_percent": {"V 3d": 85, "S 3p": 6, "Cr 3d": 5, "the rest": 5}, "other_spins_edge_below_the_valence_band_top_eV": 0.75, "other_spins_edge_above_the_conduction_band_bottom_eV": 0.79, "top_and_bottom_have_opposite_spins": false}, "structure": {"cell": {"a": 7.116, "b": 7.211, "c": 10.395}, "sites": [["Mg", "4e", 0, 0.25, 0.6254], ["Cr", "4a", 0, 0, 0], ["V", "4c", 0.25, 0.25, 0.25], ["S", "8h", 0, 0.0186, 0.2335], ["S", "8i", 0.2272, 0.25, 0.0131]], "relaxed_in": "r²SCAN", "starting_structure": "a calculated one from the Alexandria database"}, "ground_state": {"method": "r²SCAN", "program": "our DFT code", "energy_above_hull_meV_per_atom": 31, "magnetic_order": "ferromagnetic"}, "notes_on_the_results": {"notes": ["The remaining notes are on the crystal's structure and ground state.", "The crystal's relaxation began in space group Imm2 with 14 atoms in the primitive cell, and ended within 0.03 Å of the higher symmetry of space group Imma.", "A distortion to a lower symmetry strains the crystal by up to 0.5%, which is averaged out in the structure that is given.", "Calculated moments can open a gap as narrow as this crystal's in one that is really a metal, as r²SCAN's do in TaSe₂, though a real gap may also be wider."]}, "run_times": {"this_property": ["Our DFT code, r²SCAN single point with density of states (28 atoms, 5×5×5 k-mesh, 9×9×9 k-mesh for the density of states, spin-polarised): 20 min on 16 vCPUs (AMD EPYC)."]}}